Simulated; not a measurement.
{"formula": "LaPd3", "space_group": "Pm-3m", "property": "relaxed structure and ground state", "method": {"name": "vdW-DF3-opt2", "program": "VASP 6.6.1", "in_general": "The crystal is relaxed with density functional theory in VASP, a plane-wave PAW code, using vdW-DF3-opt2, a nonlocal van der Waals functional, with spin. DFT starts from a learned potential's guess (PET-MAD or PET-OMat) where that lies near the starting structure, and from the starting structure too where the guess goes far. A few collinear magnetic orders are tried wherever a moment survives, and the relaxation keeps the starting symmetry unless such an order lowers it. All this is at 0 K, for perfectly ordered crystals, without zero-point energy, spin–orbit coupling or a Hubbard U. VASP gives the energies, forces and stresses, and our own optimiser moves the atoms and the cell, with the stress corrected for the finite cutoff."}, "values": {"volume_Å3_per_atom": 18.36, "density_g_per_cm3": 10.36, "formation_energy_eV_per_atom": -0.825, "band_gap_eV": 0.0, "magnetic_order": "none"}, "structure": {"cell": {"a": 4.188}, "sites": [["La", "1a", 0, 0, 0], ["Pd", "3c", 0, 0.5, 0.5]], "relaxed_in": "vdW-DF3-opt2", "starting_structure": "a measured one from the Crystallography Open Database", "before_relaxation": {"space_group": "Pm-3m", "cell": {"a": 4.228}, "sites": [["La", "1a", 0, 0, 0], ["Pd", "3c", 0, 0.5, 0.5]]}}, "measured": ["Measured at an unlisted temperature: a = 4.228 Å (Croft and Levine, Journal of Applied Physics 53, 2122, 1982; COD 1523422). The relaxed volume is 2.8% smaller."], "notes_on_the_results": {"notes": ["Relaxed LaPd₃: space group Pm-3m, 4 atoms in the primitive cell, 18.36 Å³ per atom, 10.36 g/cm³", "Neighbours: La has 12 Pd at 2.96 Å [cuboctahedron]. Pd has 4 La at 2.96 Å and 8 Pd at 2.96 Å [cuboctahedron].", "Formation energy: −0.825 eV per atom, from double hcp La (space group P6_3/mmc) and fcc Pd (space group Fm-3m, ferromagnetic in vdW-DF3-opt2, unlike the real metal).", "Magnetism: no moments. No lower state came from starting with parallel spins.", "Band gap (vdW-DF3-opt2): none, so it is a metal. The density of states at the Fermi level, averaged over about 0.1 eV, is 0.24 per eV per atom."]}, "run_times": {"this_calculation": ["VASP, vdW-DF3-opt2 single point, 3 runs (4 atoms, light settings): from 27 s (500 k-points) to 38 s (500 k-points, spin-polarised) on 16 vCPUs, summing to 99 s.", "The learned potential PET-OMat, finite-difference Hessian to precondition DFT's relaxation, 2 runs (4 atoms): 7 to 9 s each on 4 vCPUs (AMD EPYC).", "VASP, vdW-DF3-opt2 relaxation, 2 runs (4 atoms, 3 steps): 68 s (256 k-points) and 1.7 min (1,458 k-points) on 16 vCPUs (Intel Xeon).", "VASP, vdW-DF3-opt2 single point with band energies (4 atoms, 686 k-points, bands at 78 k-points): 46 s on 16 vCPUs (Intel Xeon).", "Together these used 85 vCPU-minutes."]}}